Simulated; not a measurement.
{"formula": "Li2CeSmSe4", "space_group": "P2/m", "property": "refractive index and optical absorption", "method": {"name": "r²SCAN by independent particles, moved to HSE06's gap, without excitons, local fields, phonons or spin–orbit coupling", "program": "our DFT code", "known_error": "We have no test on magnets or with 4f electrons held in the core, and in our tests on 54 other crystals with direct gaps over 1.2 eV, it missed the refractive index measured below the gap by 3% on average."}, "notes": ["Spin–orbit coupling, which is left out, splits a partly filled f shell, and may change the gap and this spectrum markedly.", "The onsets share the error of HSE06's gap. We have no test on such magnets, and in our tests on 44 magnetic insulators of 3d metals HSE06 missed the measured gap by 0.7 eV on average.", "The remaining notes are on the crystal's structure and ground state.", "Sm is calculated as trivalent, with its 4f electrons held in the core, so their moment and levels are left out. Its PAW file is pslibrary's, regenerated with an added f projector that was set by agreement with VASP.", "r²SCAN leaves the 4f electron of trivalent Ce at the Fermi level, which can make an insulator a metal. A partly filled 4f shell has several states in r²SCAN, and a calculation can end in one that is up to 0.1 eV per atom above the lowest. Sm's empty 4f level may really lie below the conduction band, and narrow the gap.", "Beside the open 4f shell of trivalent Ce, Eu or Yb, the gap in r²SCAN usually opens at the 4f levels, and was 4 to 8 times too narrow in our tests on five oxides.", "r²SCAN can choose the wrong magnetic order, or give one to a crystal that really has none."], "caution": "Some of these results are doubtful; see the notes after them.", "values": {"refractive_index_at_long_wavelengths": 2.31, "electronic_permittivity": 5.32, "refractive_index_at_589_nm": 2.41, "refractive_index_at_589_nm_by_polarisation": {"perpendicular to the bc plane": 2.34, "along b": 2.45, "along c": 2.45}, "birefringence_at_long_wavelengths": 0.094, "birefringence_at_589_nm": 0.117, "abbe_number": null, "onset_of_direct_absorption_at_1_per_μm_eV": 2.64, "onset_above_band_gap_eV": 0.31, "onset_of_direct_absorption_at_10_per_μm_eV": 4.44, "direct_absorption_at_589_nm_per_μm": 0, "efficiency_of_an_ideal_solar_cell_0.5_μm_thick_by_direct_absorption_percent": 7.7}, "structure": {"cell": {"a": 6.95, "b": 4.195, "c": 7.272, "beta": 110.4}, "sites": [["Li", "1a", 0, 0, 0], ["Li", "1f", 0, 0.5, 0.5], ["Ce", "1e", 0.5, 0.5, 0], ["Sm", "1g", 0.5, 0, 0.5], ["Se", "2m", 0.2425, 0, 0.7428], ["Se", "2n", 0.2442, 0.5, 0.2523]], "relaxed_in": "r²SCAN", "starting_structure": "a calculated one from the Alexandria database"}, "ground_state": {"method": "r²SCAN", "program": "our DFT code", "energy_above_hull_meV_per_atom": 0, "magnetic_order_without_the_4f_moments_of_Sm": "antiferromagnetic", "kind_of_order_is_decided_in_this_method": false}, "notes_on_the_results": {"notes": ["Every transition is moved up by 1.62 eV, which makes the least direct gap 2.35 eV, as in HSE06. The band gap in HSE06 is 2.33 eV, and without phonons nothing is absorbed between the two.", "The transition across r²SCAN's least direct gap is weak: its Kane energy 2|p|²/m is 0.01 eV, as a mean over polarisations. The first transition at that point whose mean Kane energy is 1 eV or more lies 2.15 eV higher.", "Some polarisation reaches 1 per μm at 2.59 eV, and at 4.18 eV all of them do, a spread of 1.60 eV. The first polarisation lies nearly perpendicular to the ab plane and the last nearly perpendicular to the bc plane, 80° apart. In between, the strongest absorption falls back to 0.38 per μm, at 3.51 eV.", "Up to 9 eV, the mean ε₂, smoothed by 0.1 eV, has peaks of 0.18 at 2.7 eV, 8.4 at 5.3 eV and 11 at 7.6 eV.", "The mean index rises by 0.0906 from 656 to 486 nm, for an Abbe number of 15.6, which doesn't count, since the crystal absorbs at or near those wavelengths.", "Sunlight (AM1.5G) offers 8.6 mA/cm² above the band gap of 2.33 eV, of which a film 500 nm thick on a mirror, with no reflection at its front, absorbs 4.2. With only the radiative loss of a perfect absorber with that gap, a film's efficiency would be 7.7%. That is as uncertain as the absorption near the edge.", "The shift exceeds the gap that it corrects, so the strength of the absorption near the edge is uncertain. Where that absorption is strong, the index is uncertain too, even at long wavelengths. In a magnet one shift for all transitions is crude, and those within an ion's own shell, which colour many such crystals, are missing. The 4f electrons of Sm are held in the core, so every transition from or to them is missing, and the real crystal can absorb light below these onsets. r²SCAN misplaces the f levels of Ce, so the transitions from or to them are unreliable.", "The remaining notes are on the crystal's structure and ground state.", "The magnetic order is undecided, since the lowest states are too close to rank with confidence.", "The gap depends on the order: in r²SCAN and on the same k-points, another state, with a net moment of 1.0 μB per formula unit, has a gap that is 0.08 eV narrower."]}, "run_times": {"this_property": ["Our DFT code, HSE06 single point with band energies (16 atoms, 20 k-points, bands at 6 k-points, spin-polarised): 9.2 min on 16 vCPUs (AMD EPYC).", "Our DFT code, r²SCAN single point with independent-particle optics, 2 runs (16 atoms, 120 k-points, spin-polarised): 80 s (1 k-point for the optics, 58 empty bands) and 20 min (107 empty bands, k·p interpolation between the k-points) on 16 vCPUs (Intel Xeon).", "Together these used 8.1 vCPU-hours."]}}